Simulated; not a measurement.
{"formula": "C9H24Al2N2", "space_group": "P2/c", "property": "orbital make-up of the electronic states", "method": {"name": "r²SCAN+rVV10, with Löwdin's projections of the states", "program": "our DFT code", "known_error": "In our tests on 61 crystals, our DFT code and VASP agreed within 0.05 eV on a centre and 1 point on a share nine times in ten, but another choice of orbitals often changes a share by 10 to 60% of itself, and typically moves a centre by 0.1 eV, or by 0.3 for an early metal's d and 0.7 for a metal's p."}, "notes": ["Our DFT code projects the states on free atoms' orbitals, made orthogonal by Löwdin's method, and our own script averages over energy, so counts and shares are approximate.", "A shell's centre is the mean energy of the middle 80% of its filled states, over all its element's atoms, and its marks are the means around their 10% and 90% points. Its count includes its share of the bonds, so a formally empty shell has one too.", "Energies are from the valence-band top, and states are counted down to −12 eV. A shell may have gaps between its marks, so its centre is a mean and needn't be a level. Weight in a distant band can pull a mark far out, and the centre too.", "The shares of the highest filled and the lowest empty state are means over any states that are degenerate with them. Those within 0.3 eV can differ, since a flatter band nearby can outweigh that state.", "The remaining notes are on the crystal's structure and ground state.", "In a crystal of molecules, the gap in r²SCAN+rVV10 was typically 35 to 45% narrower than by G₀W₀ in our tests."], "caution": "Some of these results are doubtful; see the notes after them.", "values": {"filled_shells": {"N 2p": {"electrons_per_atom": 3.2, "centre_eV": -4.52, "lower_mark_eV": -8.0, "upper_mark_eV": -1.0}, "H 1s": {"electrons_per_atom": 0.8, "centre_eV": -5.13, "lower_mark_eV": -11.0, "upper_mark_eV": -2.3}, "Al 3p": {"electrons_per_atom": 1.2, "centre_eV": -2.44, "lower_mark_eV": -10.8, "upper_mark_eV": -0.1}, "C 2p": {"electrons_per_atom": 3.4, "centre_eV": -3.3, "lower_mark_eV": -6.6, "upper_mark_eV": -0.2}}, "shares_within_0.3_eV_of_the_valence_band_top_percent": {"C 2p": 70, "Al 3p": 15, "H 1s": 7, "N 2p": 2, "the rest": 6}, "shares_within_0.3_eV_of_the_conduction_band_bottom_percent": {"H 1s": 36, "Al 3p": 11, "C 2p": 2, "N 2p": 1, "the rest": 50}, "shares_of_the_highest_filled_state_percent": {"C 2p": 68, "Al 3p": 14, "H 1s": 8, "N 2p": 4, "the rest": 5}, "shares_of_the_lowest_empty_state_percent": {"H 1s": 38, "Al 3p": 9, "N 2p": 1, "C 2p": 1, "the rest": 51}}, "structure": {"cell": {"a": 7.598, "b": 7.19, "c": 12.596, "beta": 114.47}, "sites": [["N", "4g", 0.1711, 0.1931, 0.2926], ["H", "4g", 0.0015, 0.0178, 0.8214], ["H", "4g", 0.1652, 0.3259, 0.8196], ["H", "4g", 0.1597, 0.2803, 0.6159], ["H", "4g", 0.1783, 0.0757, 0.5451], ["H", "4g", 0.2214, 0.2166, 0.1412], ["H", "4g", 0.2045, 0.2979, 0.9667], ["H", "4g", 0.2664, 0.4217, 0.2245], ["H", "4g", 0.3465, -0.0031, 0.4163], ["H", "4g", 0.3765, 0.2296, 0.6037], ["H", "4g", 0.3621, 0.0104, 0.7793], ["H", "4g", 0.3847, 0.3982, 0.9316], ["H", "4g", 0.4728, 0.175, 0.3783], ["Al", "4g", 0.1187, 0.3595, 0.4067], ["C", "2e", 0, 0.0704, 0.25], ["C", "4g", 0.165, 0.3063, 0.1906], ["C", "4g", 0.2188, 0.2233, 0.5569], ["C", "4g", 0.2281, 0.3921, 0.9055], ["C", "4g", 0.3492, 0.0811, 0.3451]], "relaxed_in": "r²SCAN+rVV10", "starting_structure": "a measured one from the Crystallography Open Database"}, "ground_state": {"method": "r²SCAN+rVV10", "program": "our DFT code", "energy_above_hull_meV_per_atom": 227, "magnetic_order": "none"}, "notes_on_the_results": {"notes": ["What a shell has below the lowest energy that is counted, as in the 2s bands of N, O and F, is left out, so its count can be short. That limit may run through a band here, so the marks and centres of H 1s and Al 3p may depend on it.", "The rest of the states lies in shells that aren't named, such as most elements' outer s, or in no orbital, as between the atoms. At the conduction-band bottom it is so large that the named shells are a poor description.", "The remaining notes are on the crystal's structure and ground state.", "Its volume ends 7% smaller than in the measured structure from which it began. The calculation leaves out thermal and zero-point expansion."]}, "run_times": {"this_property": ["Our DFT code, r²SCAN+rVV10 single point with density of states (74 atoms, 48 k-points, 320-point k-mesh for the density of states): 1.8 min on 16 vCPUs (AMD EPYC)."]}}